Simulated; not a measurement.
{"formula": "Sc2Se3", "space_group": "Immm", "property": "refractive index and optical absorption", "method": {"name": "r²SCAN by independent particles, moved to HSE06's gap, without excitons, local fields, phonons or spin–orbit coupling", "program": "dft", "known_error": "In our tests on 54 crystals with direct gaps over 1.2 eV, it missed the refractive index measured below the gap by 3% on average, while Abbe numbers were about a quarter too high, and absorption near the edge was often only half the measured."}, "notes": ["The onsets share the error of HSE06's gap. In our tests on 150 semiconductors to which it gave 1 to 4 eV, HSE06 missed the measured gap by 0.3 eV on average, and was up to about 1 eV too narrow in ionic ones."], "caution": "Some of these results are doubtful; see the notes after them.", "structure": {"cell": {"a": 3.825, "b": 5.39, "c": 11.889}, "sites": [["Sc", "4i", 0, 0, 0.161], ["Se", "2b", 0, 0.5, 0.5], ["Se", "4j", 0.5, 0, 0.3193]], "relaxed_in": "r²SCAN", "starting_structure": "a calculated one from the Materials Project"}, "values": {"refractive_index_at_long_wavelengths": 2.82, "electronic_permittivity": 7.95, "refractive_index_at_589_nm": 3.31, "refractive_index_at_589_nm_by_polarisation": {"along a": 3.49, "along b": 3.16, "along c": 3.27}, "birefringence_at_long_wavelengths": 0.108, "birefringence_at_589_nm": 0.33, "abbe_number": null, "onset_of_direct_absorption_at_1_per_μm_eV": 2.2, "onset_above_band_gap_eV": 0.75, "onset_of_direct_absorption_at_10_per_μm_eV": 2.55, "direct_absorption_at_589_nm_per_μm": 0, "efficiency_of_an_ideal_solar_cell_0.5_μm_thick_by_direct_absorption_percent": 11.0}, "ground_state": {"method": "r²SCAN", "program": "dft", "energy_above_hull_meV_per_atom": 27, "magnetic_order": "none"}, "notes_on_the_results": {"notes": ["Every transition is moved up by 0.60 eV, which makes the least direct gap 2.17 eV, as in HSE06. The band gap in HSE06 is 1.45 eV, and without phonons nothing is absorbed between the two.", "The transition across r²SCAN's least direct gap, at Γ, is allowed: its Kane energy 2|p|²/m is 1.33 eV, as a mean over polarisations (4.0 along a, 0.00 along b and 0.00 along c).", "Some polarisation reaches 1 per μm at 2.17 eV, and at 2.46 eV all of them do, a spread of 0.29 eV. By axis, it is first reached at 2.17 eV along a, 2.46 eV along b and 2.26 eV along c.", "Up to 9 eV, the mean ε₂, smoothed, has peaks of 13 at 3.7 eV and 7.7 at 5.5 eV.", "The mean index rises by 0.3843 from 656 to 486 nm, for an Abbe number of 6.0, which doesn't count, since the crystal absorbs at or near those wavelengths.", "Sunlight (AM1.5G) offers 31.0 mA/cm² above the band gap of 1.45 eV, of which a film 500 nm thick on a mirror, with no reflection at its front, absorbs 10.7 by direct transitions. With only the radiative loss of a perfect absorber with that gap, a film's efficiency would be 11.0%. With so indirect a gap a real film also absorbs with a phonon's help, as silicon does, and could be far more efficient.", "Spin–orbit coupling, which is left out, narrows the band gap by 0.10 eV, and may move the onsets by as much. The absorption at 589 nm could then be much stronger.", "The remaining notes are on the crystal's structure and ground state.", "The crystal lies 27 meV per atom above another structure of this formula, one from the Materials Project in space group Fddd.", "At its size, the gap in r²SCAN is typically 20 to 40% too narrow, by our tests, and can be under half the real one."]}, "run_times": {"this_property": ["HSE06 single point with band energies (5 atoms, 135 k-points, bands at 6 k-points): 21 s on 16 vCPUs (AMD EPYC).", "r²SCAN single point with independent-particle optics, 2 runs (5 atoms, 243 k-points): 12 s (1 k-point for the optics, 20 empty bands) and 2.2 min (34 empty bands) on 4 vCPUs (AMD EPYC).", "Together these used 15 vCPU-minutes."]}}